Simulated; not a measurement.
{"material": "amorphous SiO₂/largely crystalline HfO₂ with an oxide layer of 75% Ce and 25% Tc", "family": "dipole layers between amorphous silica and largely crystalline hafnia", "design": {"dopant": "Ce", "codopant": "Tc", "share": 25}, "added_cations_1e14_per_cm2": {"Ce": 5.44, "Tc": 1.81}, "method": "Learned potentials made this structure. NEP89 quenched the two films, and PET-MAD relaxed them, and then, with every mass set to 25 u, melted the middle of the stack at 5000 K, held it at 3200 K for 4.5 ps, cooled it to 1400 K in 9 ps and then to 100 K, and relaxed it. r²SCAN at 500 eV (PAW, Γ point, dipole correction) then relaxed it for up to 12 steps, towards 0.12 eV/Å. Atoms tagged 0 stayed where the potentials put them, and those tagged 2 moved as one body. The undoped stacks' and crystalline oxides' values were calculated beforehand in the DFT code, with the same PAW files. A threshold shift is the vacuum step of a blank, which is the same stack with a layer of HfO₂, less this stack's. In trials with Tc alone, no chain of bonds joined the silica to the hafnia in 8 of 11 cells. The shift of such a cell is that of two separate faces with the oxide between them, and not of a bonded gate stack.", "check_against_measurements": "This method missed its check: for six elements, differences between mean shifts were 0.32 V off, where 0.25 was allowed and predicting no change gives 0.44. That supports a large change's direction, and not its size. The other quantities are unchecked. No measured shift was compared for Ce. No measured shift was compared for Tc.", "limits": "There is no silicon channel, gate metal or fixed charge, and the layer was put at the interface by hand. The potentials have no explicit long-range electrostatics. PET-MAD's energies favour large dipoles more than r²SCAN's do, so it probably exaggerates differences between layers. The slab's free faces can set its gap. The melt's height is fixed by an assumed volume for each oxide, which the added thickness mostly repeats.", "note": "This is one small glass. Its step scatters from glass to glass by 0.6 to 1.2 V, depending on the layer, so only the mean of many is a prediction. A state's shares are as the DFT code divides it among the atoms, and another division would give other shares.", "zero_of_the_shifts": "The blank only adds HfO₂ to HfO₂, which should shift nothing, yet its vacuum step lies 0.26 ± 0.05 V from that of the stack with no layer, for an unknown cause. So the zero of these shifts is unsure by about that much, and those from the blank were mostly more negative than the measured ones.", "threshold_shift_of_all_cells_V": {"mean": -0.52, "standard_error": 0.061, "cells": 114, "mean_from_the_stack_with_no_layer": -0.253}, "r2SCAN": {"vacuum_step_hafnia_less_silica_eV": -1.403, "slab_gap_eV": 0.831, "highest_filled_state_shares": {"O": 0.93, "Si": 0.04, "Hf": 0.0, "Tc": 0.0, "Ce": 0.03}, "lowest_empty_state_shares": {"O": 0.44, "Si": 0.01, "Hf": 0.0, "Tc": 0.41, "Ce": 0.14}, "threshold_shift_V": -0.146, "largest_force_left_eV_per_angstrom": 0.096, "dopants": {"Ce": {"effective_coordination_number": 4.72, "oxygen_bond_angstrom": 2.201, "share_of_its_oxygens_on_Si": 0.48, "share_of_its_oxygens_on_Hf": 0.33}, "Tc": {"effective_coordination_number": 4.19, "oxygen_bond_angstrom": 1.751, "share_of_its_oxygens_on_Si": 0.22, "share_of_its_oxygens_on_Hf": 0.22}}, "Si_O_Si_bridges": 39, "oxygens_on_one_Si": 18, "O_O_bonds": 0}, "structure_from_the_learned_potentials": {"cell_angstrom": [10.5, 10.5, 30.0], "elements": "O O Si O O O O O O O Si O O O Si Si O O Si Si O O Si Si O O Si O Si Si O Si Si Si Si Si O Si Si O Si O Si O O O O O Si O O O O O O Si O O O O O O O Si O O Si O O O O O Hf O O Hf O O O O O Hf Hf Hf O Hf O O O O Hf O O O Hf O O Hf Hf O O O O O O O Hf O O O Hf Hf Hf O O O O O O O O Hf O O O Hf Hf Hf O Hf O Hf O O Hf O O O O Hf Hf Hf O O O O O O O O Tc O O O Ce Ce O O Ce O Ce Tc O O O O O Ce Ce O O", "tags": "010111010010110100001001011111000111000000000101000011110111110111111000211212212211112222212211112211211212211121122121221121121222211211221221111111111111111111111111111", "positions_angstrom": [[8.918, 8.432, 8.274], [5.257, 4.119, 14.03], [9.775, 1.052, 7.041], [8.169, 10.213, 9.954], [0.248, 8.83, 9.872], [5.783, 0.21, 10.805], [4.837, 8.443, 7.872], [2.517, 6.763, 11.094], [6.283, 1.078, 8.488], [0.777, 1.049, 6.453], [6.712, 8.517, 14.064], [5.702, 6.305, 5.444], [6.054, 9.649, 13.131], [4.74, 6.381, 9.799], [7.134, 6.383, 6.316], [5.523, 3.593, 17.395], [3.78, 4.45, 5.189], [2.109, 9.531, 5.328], [1.842, 8.138, 6.17], [5.511, 2.351, 7.842], [5.17, 10.348, 17.788], [2.535, 3.349, 7.143], [4.111, 5.93, 5.84], [8.766, 3.381, 10.377], [6.579, 3.515, 7.62], [8.317, 8.614, 13.772], [0.451, 1.46, 9.882], [2.658, 5.723, 14.638], [9.291, 7.91, 12.648], [9.141, 8.91, 9.799], [4.159, 5.885, 7.464], [8.142, 3.76, 7.342], [2.794, 3.078, 8.712], [1.313, 4.874, 14.988], [3.396, 5.646, 10.412], [9.312, 4.814, 13.238], [8.94, 2.442, 6.741], [2.239, 0.499, 6.026], [9.228, 8.556, 6.684], [8.087, 7.658, 5.914], [5.133, 6.892, 8.307], [8.111, 5.044, 6.317], [3.501, 2.99, 5.878], [4.367, 2.756, 8.911], [4.866, 2.257, 6.368], [10.249, 2.78, 10.474], [2.849, 6.98, 5.521], [8.713, 4.18, 11.829], [3.508, 9.333, 8.202], [3.264, 0.193, 7.308], [6.653, 6.576, 7.858], [2.259, 8.384, 7.739], [8.7, 8.071, 11.14], [1.716, 0.113, 14.676], [4.487, 2.624, 16.612], [5.059, 0.006, 12.218], [0.204, 7.961, 6.226], [2.618, 4.513, 9.529], [7.581, 2.244, 10.452], [6.089, 7.02, 13.942], [3.56, 10.039, 12.375], [1.633, 3.409, 15.669], [8.663, 4.085, 8.853], [6.999, 0.804, 9.926], [3.403, 9.641, 9.742], [9.171, 6.376, 13.021], [8.264, 4.553, 16.201], [1.852, 1.932, 9.231], [2.896, 9.573, 16.862], [9.102, 10.183, 6.432], [2.8, 1.732, 5.096], [9.939, 0.973, 8.66], [10.28, 8.011, 24.478], [1.489, 2.63, 21.114], [10.485, 8.436, 16.047], [6.78, 2.763, 24.48], [3.239, 7.22, 19.306], [1.533, 4.056, 24.852], [3.28, 1.288, 23.09], [5.209, 7.921, 20.703], [10.278, 9.262, 22.894], [3.28, 2.762, 24.478], [4.922, 1.091, 19.668], [10.285, 9.097, 20.77], [6.876, 5.312, 19.344], [8.566, 6.43, 19.654], [8.53, 1.617, 24.904], [3.28, 6.539, 23.092], [6.781, 6.538, 23.092], [8.528, 9.306, 24.852], [8.53, 5.426, 23.379], [6.81, 0.227, 19.537], [10.281, 6.54, 23.088], [1.529, 1.615, 24.902], [1.586, 1.163, 19.633], [3.232, 10.296, 19.432], [1.487, 7.884, 21.002], [1.394, 6.409, 19.561], [3.28, 8.012, 24.479], [5.03, 1.616, 24.904], [1.496, 10.389, 21.294], [1.5, 5.213, 21.238], [10.279, 1.289, 23.092], [2.164, 4.591, 18.868], [2.905, 2.832, 13.432], [5.031, 6.866, 24.904], [5.266, 6.619, 19.08], [6.779, 9.261, 22.896], [10.279, 4.013, 22.898], [6.726, 4.011, 16.378], [6.921, 9.13, 20.77], [10.193, 3.743, 20.813], [6.781, 8.011, 24.479], [5.011, 10.346, 21.289], [10.156, 5.087, 19.23], [5.026, 4.057, 24.853], [8.526, 4.058, 24.854], [4.988, 7.65, 17.23], [6.78, 1.289, 23.092], [6.601, 8.888, 15.654], [8.532, 6.865, 24.904], [5.03, 0.176, 23.379], [4.808, 5.062, 17.664], [10.468, 2.528, 19.184], [3.28, 4.012, 22.894], [3.176, 3.803, 20.693], [6.628, 3.83, 20.725], [1.529, 0.176, 23.377], [4.828, 5.16, 20.897], [5.03, 5.426, 23.38], [5.029, 9.306, 24.852], [8.528, 0.177, 23.379], [6.78, 4.011, 22.896], [4.697, 0.064, 15.232], [3.318, 8.84, 20.79], [1.528, 9.306, 24.85], [6.123, 2.785, 18.724], [8.564, 5.16, 21.29], [3.28, 9.26, 22.895], [10.28, 2.762, 24.48], [0.699, 3.753, 17.563], [1.529, 5.426, 23.38], [1.529, 6.866, 24.904], [5.068, 2.591, 21.096], [3.825, 8.101, 15.019], [4.153, 4.51, 11.542], [1.525, 1.738, 17.538], [8.557, 7.853, 21.086], [0.826, 0.471, 11.066], [3.324, 2.31, 19.346], [4.602, 9.378, 16.476], [0.388, 4.588, 13.658], [8.632, 10.379, 21.243], [8.355, 2.722, 20.614], [2.765, 1.504, 15.874], [4.709, 6.217, 15.379], [9.233, 3.514, 17.005], [0.327, 8.414, 12.891], [8.623, 1.223, 18.881], [8.466, 4.419, 14.571], [1.894, 9.061, 11.138], [4.401, 3.301, 12.82], [7.14, 7.851, 18.95], [10.446, 10.423, 19.249], [8.472, 10.342, 17.306], [5.179, 1.714, 12.631], [8.3, 6.097, 16.794], [1.604, 8.58, 14.85], [8.556, 8.352, 16.836], [0.631, 5.488, 16.334], [10.214, 7.64, 19.1]]}, "structure_after_r2SCAN": {"cell_angstrom": [10.5, 10.5, 30.0], "elements": "O O Si O O O O O O O Si O O O Si Si O O Si Si O O Si Si O O Si O Si Si O Si Si Si Si Si O Si Si O Si O Si O O O O O Si O O O O O O Si O O O O O O O Si O O Si O O O O O Hf O O Hf O O O O O Hf Hf Hf O Hf O O O O Hf O O O Hf O O Hf Hf O O O O O O O Hf O O O Hf Hf Hf O O O O O O O O Hf O O O Hf Hf Hf O Hf O Hf O O Hf O O O O Hf Hf Hf O O O O O O O O Tc O O O Ce Ce O O Ce O Ce Tc O O O O O Ce Ce O O", "tags": "010111010010110100001001011111000111000000000101000011110111110111111000211212212211112222212211112211211212211121122121221121121222211211221221111111111111111111111111111", "positions_angstrom": [[8.918, 8.432, 8.274], [4.755, 4.178, 14.11], [9.775, 1.052, 7.041], [8.107, 10.197, 9.973], [0.137, 8.766, 10.004], [5.699, 0.337, 10.791], [4.837, 8.443, 7.872], [2.462, 6.754, 11.147], [6.283, 1.078, 8.488], [0.777, 1.049, 6.453], [6.289, 8.49, 13.882], [5.702, 6.305, 5.444], [5.707, 9.732, 13.074], [4.701, 6.423, 9.802], [7.134, 6.383, 6.316], [4.919, 3.473, 17.148], [3.78, 4.45, 5.189], [2.109, 9.531, 5.328], [1.842, 8.138, 6.17], [5.511, 2.351, 7.842], [4.602, 10.32, 17.602], [2.535, 3.349, 7.143], [4.111, 5.93, 5.84], [8.719, 3.386, 10.344], [6.579, 3.515, 7.62], [7.905, 8.643, 13.69], [0.413, 1.489, 9.892], [2.24, 5.759, 14.642], [8.916, 7.863, 12.628], [9.045, 8.869, 9.816], [4.159, 5.885, 7.464], [8.142, 3.76, 7.342], [2.794, 3.078, 8.712], [0.904, 4.889, 14.94], [3.335, 5.703, 10.365], [8.927, 4.824, 13.177], [8.94, 2.442, 6.741], [2.239, 0.499, 6.026], [9.228, 8.556, 6.684], [8.087, 7.658, 5.914], [5.133, 6.892, 8.307], [8.111, 5.044, 6.317], [3.501, 2.99, 5.878], [4.367, 2.756, 8.911], [4.866, 2.257, 6.368], [10.203, 2.801, 10.504], [2.849, 6.98, 5.521], [8.528, 4.258, 11.707], [3.508, 9.333, 8.202], [3.264, 0.193, 7.308], [6.653, 6.576, 7.858], [2.259, 8.384, 7.739], [8.456, 7.983, 11.077], [1.248, -0.12, 14.423], [3.875, 2.498, 16.389], [4.864, 0.199, 12.135], [0.204, 7.961, 6.226], [2.603, 4.536, 9.499], [7.568, 2.235, 10.441], [5.648, 7.025, 13.603], [3.324, 10.464, 12.26], [1.154, 3.379, 15.504], [8.663, 4.085, 8.853], [6.971, 0.817, 9.925], [3.334, 9.574, 9.755], [8.627, 6.379, 13.12], [7.701, 4.397, 16.003], [1.842, 1.962, 9.286], [2.357, 9.534, 16.653], [9.102, 10.183, 6.432], [2.8, 1.732, 5.096], [9.939, 0.973, 8.66], [9.599, 7.888, 24.27], [0.822, 2.494, 20.915], [9.947, 8.407, 16.037], [6.098, 2.64, 24.272], [2.572, 7.102, 19.097], [0.852, 3.933, 24.644], [2.599, 1.165, 22.883], [4.548, 7.816, 20.488], [9.597, 9.139, 22.686], [2.599, 2.639, 24.27], [4.262, 0.995, 19.479], [9.603, 8.994, 20.569], [6.217, 5.22, 19.16], [7.907, 6.306, 19.494], [7.849, 1.494, 24.697], [2.599, 6.416, 22.885], [6.1, 6.415, 22.884], [7.847, 9.183, 24.644], [7.849, 5.303, 23.172], [6.167, 0.155, 19.361], [9.6, 6.417, 22.881], [0.848, 1.492, 24.695], [0.926, 1.031, 19.412], [2.583, 10.165, 19.195], [0.802, 7.765, 20.777], [0.725, 6.307, 19.357], [2.599, 7.889, 24.272], [4.348, 1.493, 24.696], [0.834, 10.258, 21.061], [0.815, 5.092, 21.031], [9.598, 1.166, 22.884], [1.555, 4.481, 18.701], [2.583, 2.84, 13.166], [4.349, 6.743, 24.696], [4.593, 6.504, 18.914], [6.098, 9.138, 22.688], [9.598, 3.89, 22.69], [6.212, 3.744, 16.187], [6.256, 9.031, 20.572], [9.552, 3.63, 20.611], [6.1, 7.888, 24.271], [4.327, 10.227, 21.075], [9.514, 4.982, 19.04], [4.345, 3.934, 24.645], [7.845, 3.935, 24.646], [4.335, 7.622, 17.102], [6.099, 1.166, 22.885], [5.968, 8.666, 15.494], [7.851, 6.742, 24.697], [4.349, 0.052, 23.172], [4.278, 4.988, 17.344], [9.859, 2.427, 18.969], [2.598, 3.889, 22.686], [2.503, 3.67, 20.506], [5.962, 3.722, 20.52], [0.848, 0.053, 23.169], [4.15, 5.05, 20.65], [4.348, 5.303, 23.172], [4.348, 9.183, 24.645], [7.847, 0.054, 23.171], [6.098, 3.888, 22.688], [4.206, 0.098, 15.074], [2.644, 8.73, 20.582], [0.847, 9.183, 24.642], [5.442, 2.712, 18.534], [7.897, 5.026, 21.088], [2.599, 9.137, 22.687], [9.599, 2.639, 24.272], [0.157, 3.627, 17.398], [0.848, 5.303, 23.172], [0.848, 6.743, 24.697], [4.405, 2.484, 20.904], [3.358, 8.142, 14.773], [4.108, 4.53, 11.488], [0.895, 1.605, 17.282], [7.886, 7.735, 20.906], [0.713, 0.476, 11.073], [2.648, 2.184, 19.148], [4.074, 9.366, 16.273], [0.004, 4.704, 13.591], [7.966, 10.266, 21.036], [7.698, 2.629, 20.342], [2.137, 1.378, 15.579], [4.365, 6.33, 15.229], [8.706, 3.42, 16.822], [-0.035, 8.275, 12.89], [7.964, 1.162, 18.633], [8.014, 4.248, 14.394], [1.802, 9.104, 11.203], [4.128, 3.352, 12.786], [6.512, 7.755, 18.75], [9.744, 10.32, 19.03], [7.769, 10.238, 17.071], [5.094, 1.888, 12.624], [7.63, 5.958, 16.532], [1.07, 8.345, 14.862], [7.995, 8.24, 16.765], [0.172, 5.477, 16.272], [9.513, 7.54, 18.882]]}, "run_times": ["melt and quench of 2 cells with the learned potential PET-MAD, 64 runs (171 atoms): 2,659 to 7,281 s each on 4 vCPUs (AMD EPYC, Intel Xeon).", "r²SCAN relaxation, 127 runs (171 atoms): 703 to 15,956 s each on 16 vCPUs (AMD EPYC, Intel Xeon).", "HSE06 single point, 4 runs (171 atoms): 905 to 3,491 s each on 16 vCPUs (AMD EPYC, Intel Xeon).", "r²SCAN relaxation, with no result as it passed its time limit: 21,604 s on 16 vCPUs (AMD EPYC)."]}